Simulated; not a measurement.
{"formula": "Ba2GeTe2S2", "space_group": "P2_1/m", "property": "lattice thermal conductivity", "of": {"temperature_K": 300}, "method": {"name": "the phonons' Boltzmann equation with three-phonon, four-phonon and isotope scattering, and wave-like tunnelling between branches, on forces from r²SCAN+rVV10", "program": "The DFT code, phono3py 4.13 and FourPhonon 1.3, with our own scripts for the force constants", "known_error": "In our test of r²SCAN near 300 K on 44 crystals that are bonded in three dimensions, it lay typically 13% above single crystals' measured values and 50% above polycrystals', and one in ten was off by a factor of 2."}, "notes": ["Te and S are ordered here on sites with like surroundings, over which a real sample may mix them at random. The conductivity is the ordered model's. Scattering by disorder is left out, so the disordered alloy's may be several times lower, above all where it mixes unlike masses.", "The conductivity is a mean over directions, for the perfect lattice as it is at 0 K, whether or not that survives to this temperature.", "The force constants were fitted to the forces in 100 randomly displaced supercells, with Born charges found by perturbation theory with r²SCAN.", "The strongest bonds set the cubic forces' share, which says little of a loosely held atom.", "The carriers' medians are weighted by the heat that each mode carries, and that of the free path needn't be the product of the other two. These medians follow whichever modes still carry the heat, so more scattering can raise them.", "Branches are counted from the lowest at each wavevector.", "The phonons' mesh has 567 wavevectors, and a listed mode's share of the heat is that of all its equivalent wavevectors together. The modes nearest Γ also stand for the longer waves that the mesh misses, so their shares, and those of the lowest frequencies, depend on the mesh.", "Tunnelling between branches is in the conductivity, and is left out of the shares of the heat and of the medians.", "An element's sites are numbered in the order in which the structure lists them.", "Wavevectors q are in the reciprocal axes of the conventional cell.", "The values leave out spin–orbit coupling.", "The remaining notes are on the crystal's structure and ground state.", "Without spin–orbit coupling, a narrow gap in r²SCAN+rVV10 of a compound of Sb, Te, Hg or Tl can be too wide as well as too narrow.", "With spin–orbit coupling a gap in r²SCAN+rVV10 is usually too narrow, so it needn't be nearer the real one than the gap without."], "structure": {"cell": {"a": 7.319, "b": 7.034, "c": 9.111, "beta": 108.2}, "sites": [["Ba", "2e", 0.2117, 0.25, 0.0529], ["Ba", "2e", 0.2097, 0.25, 0.5521], ["Ge", "2e", 0.7841, 0.25, 0.1963], ["Te", "2e", 0.6121, 0.25, 0.4032], ["Te", "2e", 0.6139, 0.25, 0.9036], ["S", "4f", 0.0144, 0.504, 0.7519]], "relaxed_in": "r²SCAN+rVV10", "starting_structure": "a calculated one from the Open Quantum Materials Database"}, "values": {"conductivity_W_per_m_K": 1.2, "conductivity_by_axis_W_per_m_K": {"a": 1.1, "b": 1.4, "c": 1.2}, "principal_conductivities_W_per_m_K": [1.1, 1.2, 1.4], "isotopically_pure_conductivity_W_per_m_K": 1.3, "conductivity_in_100_nm_grains_W_per_m_K": 0.92, "conductivity_by_axis_within_one_100_nm_grain_W_per_m_K": {"a": 0.76, "b": 1.2, "c": 0.84}, "frequency_below_which_heat_is_carried_in_100_nm_grains_cm-1": {"50%": 35, "90%": 81}, "percent_of_heat_by_the_lowest_three_branches_in_100_nm_grains": 66, "lattice_thermal_diffusivity_mm2_per_s": 1.0, "isochoric_heat_capacity_MJ_per_m3_K": 1.23, "heat_carriers": {"median_free_path_nm": 22, "median_speed_km_per_s": 1.6, "median_lifetime_ps": 11, "percent_of_heat_capacity_that_carries_half_the_heat": 1.1}, "frequency_below_which_heat_is_carried_cm-1": {"50%": 28, "90%": 69}, "percent_of_heat_by_frequency_cm-1": {"0 to 10": 7, "10 to 20": 24, "20 to 30": 22, "30 to 40": 17, "40 to 50": 11, "50 to 60": 6, "60 to 70": 3, "70 to 80": 2, "80 to 90": 2, "90 to 100": 1, "over 100": 4}, "percent_of_heat_by_branch": {"1": 33, "2": 20, "3": 22, "4": 5, "5": 2, "6": 2, "7 to 42": 17}, "modes_that_carry_the_most_heat": [{"branch": 1, "at": "q = (1/9, 0, −1/7)", "equivalent_wavevectors": 2, "frequency_cm-1": 9, "speed_km_per_s": 2.1, "lifetime_ps": 130, "percent_of_heat": 3.0}, {"branch": 3, "at": "q = (1/9, 0, 0)", "equivalent_wavevectors": 2, "frequency_cm-1": 15, "speed_km_per_s": 2.8, "lifetime_ps": 70, "percent_of_heat": 2.8}, {"branch": 3, "at": "q = (1/9, 1/9, 0)", "equivalent_wavevectors": 4, "frequency_cm-1": 23, "speed_km_per_s": 3.0, "lifetime_ps": 24, "percent_of_heat": 2.0}, {"branch": 1, "at": "q = (0, 0, 1/7)", "equivalent_wavevectors": 2, "frequency_cm-1": 11, "speed_km_per_s": 2.9, "lifetime_ps": 44, "percent_of_heat": 1.9}, {"branch": 1, "at": "q = (0, 1/9, 0)", "equivalent_wavevectors": 2, "frequency_cm-1": 8, "speed_km_per_s": 1.6, "lifetime_ps": 130, "percent_of_heat": 1.8}, {"branch": 1, "at": "q = (1/9, 0, 0)", "equivalent_wavevectors": 2, "frequency_cm-1": 8, "speed_km_per_s": 1.5, "lifetime_ps": 150, "percent_of_heat": 1.7}, {"branch": 1, "at": "q = (1/9, 1/9, −1/7)", "equivalent_wavevectors": 4, "frequency_cm-1": 13, "speed_km_per_s": 1.7, "lifetime_ps": 60, "percent_of_heat": 1.5}, {"branch": 2, "at": "q = (0, 1/9, 0)", "equivalent_wavevectors": 2, "frequency_cm-1": 11, "speed_km_per_s": 2.0, "lifetime_ps": 72, "percent_of_heat": 1.5}], "heat_capacity_weighted_anharmonic_linewidth_percent_of_frequency": 2.3, "cubic_forces_at_classical_thermal_displacements_percent_of_harmonic": 20, "four_phonon_percent_of_heat_carrying_phonons_scattering": 10, "tunnelling_percent_of_conductivity": 7}, "ground_state": {"method": "r²SCAN+rVV10", "program": "dft", "energy_above_hull_meV_per_atom": 0, "magnetic_order": "none"}, "notes_on_the_results": {"notes": ["The direction of the lowest principal value lies 16° from a.", "The conductivity would be 12% higher without four-phonon scattering, and unchanged in the relaxation-time approximation.", "Our own correction for the longest sound waves, which phono3py's mesh samples poorly, gives 12% of the conductivity.", "The grains' walls are taken to scatter every phonon. The conductivity in grains includes 0.09 W/(m K) of tunnelling, which was calculated again with the walls' scattering added to the modes' widths. The values by axis within one grain include tunnelling.", "Tunnelling isn't calculated again for the mean values without four-phonon scattering and with one isotope of each element, but is held at 0.09 W/(m K).", "By the fitted force constants, the lowest optical mode at Γ is 41 cm⁻¹, with 47% of its kinetic energy on Te (31% on Te1 and 16% on Te2) and 42% on Ba (25% on Ba2 and 17% on Ba1); and the lowest mode of the waves that double the cell, at q = (1/2, 0, 1/2), is 21 cm⁻¹, with 43% of its kinetic energy on Te (23% on Te2 and 20% on Te1), 37% on Ba (21% on Ba2 and 16% on Ba1) and 12% on Ge. Under 40 cm⁻¹ the fit can be off by tens of cm⁻¹, and can hide a weak instability. A mode can be low because its atoms are heavy, so these shares needn't show which atom is held most loosely.", "A separate calculation of its harmonic spectrum, by frozen waves, found no imaginary mode at its own wavevectors."]}, "run_times": {"this_property": ["Drawing of randomly displaced supercells: 2 s on 4 vCPUs (AMD EPYC).", "r²SCAN+rVV10 single point, 104 runs: from 9 s (42 atoms, 4 k-points) to 40 s (70 atoms, 12 k-points) on 16 vCPUs (AMD EPYC), summing to 31 min.", "r²SCAN DFPT permittivity and Born charges with their ground state (14 atoms, 60 k-points, further k-points of its own for the field's response): 81 s on 16 vCPUs (AMD EPYC).", "phono3py and FourPhonon, phonon Boltzmann transport with three-phonon scattering and randomly sampled four-phonon processes, after a fit of force constants to given forces (14 atoms, 567 three-phonon q-points): 5.5 min on 16 vCPUs (Intel Xeon).", "Together these used 10 vCPU-hours."]}}